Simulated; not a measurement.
{"formula": "BaCrAsO6", "space_group": "P312", "property": "Bader charges", "method": {"name": "r²SCAN+U (U = 1 eV on Cr), with Bader's analysis of the density", "program": "our DFT code", "known_error": "In our tests on over 100 crystals, our DFT code's and VASP's mean charges of an element differed by 0.01 e in the median, and by about 0.3 e at most, in perchlorates, where our DFT code's match a calculation with all the electrons."}, "notes": ["A Bader charge is not an oxidation state: in a salt it's usually smaller, and in an alloy it also counts how the atoms share the space.", "Our own script averages the atoms' charges, and gives any maximum of the density on a bond between two like atoms of a non-metal or metalloid to those atoms.", "The remaining notes are on the crystal's structure and ground state.", "In our tests on oxides, the gap in r²SCAN with a U missed measured ones by 0.5 eV on average, and was about as often too wide as too narrow.", "r²SCAN+U can choose the wrong magnetic order, or give one to a crystal that really has none."], "structure": {"cell": {"a": 4.968, "c": 5.719}, "sites": [["Ba", "1a", 0, 0, 0], ["Cr", "1d", "1/3", "2/3", 0.5], ["As", "1f", "2/3", "1/3", 0.5], ["O", "6l", 0.407, 0.0038, 0.6858]], "relaxed_in": "r²SCAN+U (U = 1 eV on Cr)", "starting_structure": "a calculated one from the Alexandria database"}, "values": {"mean_charges_e": {"Ba": 1.71, "Cr": 2.19, "As": 2.86, "O": -1.13}, "mean_basin_volumes_Å3": {"Ba": 25.1, "Cr": 6.3, "As": 6.0, "O": 14.1}}, "ground_state": {"method": "r²SCAN+U", "program": "our DFT code", "energy_above_hull_meV_per_atom": 120, "magnetic_order": "antiferromagnetic"}, "run_times": {"this_property": ["Our DFT code, r²SCAN+U single point with Bader charges (18 atoms, 256 k-points, spin-polarised): 1.9 min on 16 vCPUs (AMD EPYC)."]}}